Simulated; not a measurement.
{"formula": "CoCrO3", "space_group": "R-3", "property": "refractive index and optical absorption", "method": {"name": "r²SCAN+U by independent particles, moved to HSE06's gap, without excitons, local fields, phonons or spin–orbit coupling", "program": "dft"}, "notes": ["In a magnet one shift for all transitions is crude, and those within an ion's own shell, which colour many such crystals, are missing.", "The onsets share the error of HSE06's gap. In our tests on 44 magnetic insulators of 3d metals, HSE06 missed the measured gap, mostly an edge of absorption, by 0.7 eV on average, and was usually too wide.", "Coordinates of k are in the reciprocal axes of the conventional cell.", "The remaining notes are on the crystal's structure and ground state.", "In our tests on oxides, the gap in r²SCAN with a U missed measured ones by 0.5 eV on average, and was about as often too wide as too narrow.", "r²SCAN+U can choose the wrong magnetic order, or give one to a crystal that really has none."], "caution": "Some of these results are doubtful; see the notes after them.", "values": {"refractive_index_at_long_wavelengths": 2.46, "electronic_permittivity": 6.05, "refractive_index_at_589_nm": 2.58, "refractive_index_at_589_nm_by_polarisation": {"across c": 2.57, "along c": 2.62}, "birefringence_at_long_wavelengths": 0.037, "birefringence_at_589_nm": 0.049, "abbe_number": 15, "onset_of_direct_absorption_at_1_per_μm_eV": 3.86, "onset_above_band_gap_eV": 0.03, "onset_of_direct_absorption_at_10_per_μm_eV": 3.99, "direct_absorption_at_589_nm_per_μm": 0, "efficiency_of_an_ideal_solar_cell_0.5_μm_thick_by_direct_absorption_percent": 0.1}, "structure": {"cell": {"a": 4.857, "c": 13.378}, "sites": [["Co", "6c", 0, 0, 0.1559], ["Cr", "6c", 0, 0, 0.3501], ["O", "18f", 0.007, 0.3087, 0.7523]], "relaxed_in": "r²SCAN+U (U = 2.3 eV on Co and 1 eV on Cr)", "starting_structure": "a calculated one from the Open Quantum Materials Database"}, "ground_state": {"method": "r²SCAN+U", "program": "dft", "energy_above_hull_meV_per_atom": 61, "magnetic_order": "antiferromagnetic"}, "notes_on_the_results": {"notes": ["The shift to HSE06's gap, of 1.43 eV, is probably set by d or f levels. It would then be false for the other transitions, and this spectrum far from the real one.", "Every transition is moved up by 1.43 eV, which makes the least direct gap 3.84 eV, as in HSE06. That is also its band gap, to within 0.02 eV.", "The transition across r²SCAN+U's least direct gap, at a point near k = (0.02, 0, 0.07), is weak: its Kane energy 2|p|²/m is 0.11 eV, as a mean over polarisations (0.17 across c and 0.00 along c). That is summed over the 2 transitions within about 0.03 eV of the lowest. The first transition at that point whose mean Kane energy is 1 eV or more lies 2.99 eV higher.", "The polarisations' onsets lie close together: their spread, from where one reaches 1 per μm to where all do, is 0.08 eV.", "Up to 11 eV, the mean ε₂, smoothed, has peaks of 12 at 4.4 eV, 9.9 at 6.5 eV and 4.2 at 9.8 eV.", "If this gap lies between the filled and the empty d levels of Co, HSE06 may overstate it, since in pyrite it sets such levels over 1 eV farther apart than GW does (Zhang and Jiang, 2021, Front. Chem. 9, 747972). The onsets would then be too high, and the index too low."], "on_the_method": {"known_error": "In our test on pyrite, in which so large a shift was set by d levels, this method put the edge of absorption over 1 eV too high."}}, "run_times": {"this_property": ["HSE06 single point with band energies (10 atoms, 98 k-points, bands at 6 k-points, spin-polarised): 56 s on 16 vCPUs (AMD EPYC).", "r²SCAN+U single point with independent-particle optics, 2 runs (10 atoms, 432 k-points, spin-polarised): 2.2 min (1 k-point for the optics, 34 empty bands) and 14 min (44 empty bands) on 4 vCPUs (AMD EPYC).", "Together these used 81 vCPU-minutes."]}}